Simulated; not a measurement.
{"formula": "RbTmO2", "space_group": "R-3m", "property": "point defect", "of": {"defect": "interstitial H"}, "method": {"name": "HSE06 supercell at one k-point, with the atoms held where r²SCAN left them after a search in PBEsol, and corrected for its size", "program": "VASP 6.6.1, with our DFT code for the band gap and the permittivities, and pydefect 0.10.1 for the correction", "known_error": "Hydrogen's levels were 0.09 eV from measured ones on average in eight semiconductors, though in wide gaps it came out deep where a shallow state is also seen."}, "notes": ["Charges from +1 to −1 were calculated, in a supercell of 48 atoms whose images lie 9.6 Å apart. There, at one mean-value k-point, away from Γ, VASP relaxed ten defect structures with PBEsol, and then, with r²SCAN, the best at each charge that the defect held. A relaxation stops, often at its first step in the second functional, once it is predicted to gain under 4 meV more in the first or 8 meV in the second, and that gain is counted. One that runs out of steps may have up to 50 meV left. The size correction (after Kumagai and Oba) uses a static permittivity of 9.8 to 15.9 by axis.", "Only its likeliest places were calculated, so a lower one may have been missed. Only the nearest neighbours are listed, so longer bonds may be left out.", "The remaining notes are on the crystal's structure and ground state.", "Tm is calculated as trivalent, with its 4f electrons held in the core, so their moment and levels are left out. Its PAW file is pslibrary's, regenerated with an added f projector that was set by agreement with VASP.", "Tm's empty 4f level may really lie below the conduction band, and narrow the gap.", "The gap in r²SCAN is usually too narrow, unless a real 4f level lies inside it."], "caution": "Some of these results are doubtful; see the notes after them.", "structure": {"cell": {"a": 3.413, "c": 19.455}, "sites": [["Rb", "3a", 0, 0, 0], ["Tm", "3b", 0, 0, 0.5], ["O", "6c", 0, 0, 0.2244]], "relaxed_in": "r²SCAN", "starting_structure": "a measured one from the Crystallography Open Database"}, "values": {"host_band_gap_eV": 5.16, "stable_charges": [1, -1], "transition_levels": [{"charges": "+1/-1", "above_valence_band_eV": 3.71, "below_conduction_band_eV": 1.45}]}, "ground_state": {"method": "r²SCAN", "program": "our DFT code", "energy_above_hull_meV_per_atom": 0, "magnetic_order_without_4f_moments": "none"}, "notes_on_the_results": {"notes": ["VASP then ran HSE06 on four of the defect's structures and on the perfect cell, with the atoms held. Those are the states that were stable in r²SCAN or might become so, and the hybrid hasn't tested any other charge. The valence-band top is the perfect cell's highest level, moved by r²SCAN's step from its k-point to the true top, and the gap of 5.2 eV is HSE06's by our DFT code. The 4f electrons of Tm are held in the core, so any band edge, level or trapping that they would bring is left out.", "As the Fermi level rises through the gap, the defect's charge goes from +1 to −1. (+1/−1) lies 3.71 eV above the valence-band top and 1.45 eV below the conduction-band bottom. It takes more than one electron at once (negative U), and there the charge 0 lies 1.14 eV higher.", "Counting from the valence-band top, the study from r²SCAN's energies, in the same gap, has (+1/−1) at 3.62 eV.", "At a charge of +1, it has 1 O at 0.97 Å. At a charge of −1, it has 1 Tm at 2.02 Å, 3 Rb at 2.30 Å and 3 O at 2.44 Å.", "HSE06 often makes so wide a gap too narrow, by a few tenths of an eV or, in the widest, by over 2 eV, so levels may lie further from one edge or both than is given, and one just inside the true gap may be missed.", "Another form of this crystal is 2 meV per atom lower, so this one may be unstable to a distortion that this supercell can't hold."]}, "run_times": {"this_property": ["Our DFT code, r²SCAN single point (4 atoms, 196 k-points): 5 s on 4 vCPUs (Intel Xeon).", "Our DFT code, HSE06 single point with band energies (4 atoms, 100 k-points, bands at 1 k-point): 30 s on 16 vCPUs (Intel Xeon).", "Our DFT code, r²SCAN single point with band energies (4 atoms, 432 k-points, bands at 4 k-points): 6 s on 4 vCPUs (Intel Xeon).", "Our DFT code, r²SCAN DFPT Γ-point phonons, permittivity and Born charges with their ground state (4 atoms, 196 k-points, 256-point k-mesh for the field's response in a reduced basis, 672-point k-mesh for the sum of the electric susceptibility): 2.7 min on 4 vCPUs (Intel Xeon).", "pydefect, finite-size charge corrections, 16 runs: 1 to 3 s each on 4 vCPUs, summing to 37 s.", "Its runs, timed or not, include those on the perfect crystal, and the semilocal search for the defect's structures."]}}